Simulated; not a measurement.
{"formula": "GeSe", "space_group": "Pnma", "property": "a dopant's or impurity's charge states, levels and formation energy", "of": {"defect": "interstitial Si"}, "series": ["Guests between the atoms in GeSe (Pnma)", "Si between the atoms in different crystals"], "results": {"r²SCAN+rVV10": {"method": {"name": "r²SCAN+rVV10 supercell at one k-point, searched from several starting structures in PBEsol, corrected for its size, and set against HSE06's band edges", "program": "VASP 6.6.1 for the supercells and the alignment of the band edges, and our DFT code for the host's permittivities, gap in HSE06 and competing phases, with our own scripts for the search, the relaxations and the size correction", "known_error": "As it's run here, against 10 measured levels of interstitials (all in Si or Ge), this method was 0.08 eV off on average, or 7% of the gap (18% at worst), where guessing mid-gap is 27% off. Any that it didn't find in the gap (2) count as at its edge. That passed our mark. The tests of the method as it's run here weren't blind: the calculation, and our rules for which values count, were refined after results on those cases had been seen, though nothing was fitted to them. Formation energies were checked only for 8 interstitial 3d metals in Si, and were 0.43 eV (16%) from measured ones on average, and mostly too low.", "formation_energies": "They are VASP's, and aren't shifted to our DFT code's, since no repeat in that code gave one. Only one of the host's elements is set by our DFT code's formation energy of the host. VASP's PAW files here are lighter, and on 247 binary compounds such files' formation energies differed from our DFT code's by 2% on average, but by up to 0.6 eV an ion in oxides."}, "values": {"stable_charges": null, "transition_levels": null, "formation_energy_with_fermi_level_at_valence_band_top_eV": null, "formation_energy_with_fermi_level_in_mid_gap_eV": null}}, "HSE06": {"method": {"name": "HSE06 supercell at one k-point, with the atoms relaxed from where r²SCAN+rVV10 left them after a search in PBEsol, and corrected for its size", "program": "Our DFT code, after the semilocal runs in VASP 6.6.1, with our own scripts for the search, the relaxations and the size correction", "known_error": "As it's run here, against 9 measured levels of interstitials (all in Si or Ge), this method was 0.13 eV off on average, or 12% of the gap (28% at worst), where guessing mid-gap is 26% off. Any that it didn't find in the gap (2) count as at its edge. That missed our pass mark, since it lacked over a fifth of the levels. It gave no value for 1 more. The tests of the method as it's run here weren't blind: the calculation, and our rules for which values count, were refined after results on those cases had been seen, though nothing was fitted to them."}, "values": {"stable_charges": null, "transition_levels": null}}, "DD-RSH-CAM": {"method": {"name": "DD-RSH-CAM supercell at one k-point, with the atoms relaxed from where r²SCAN+rVV10 left them after a search in PBEsol, and corrected for its size", "program": "Our DFT code, after the semilocal runs in VASP 6.6.1, with our own scripts for the search, the relaxations and the size correction", "known_error": "As it's run here, against 9 measured levels of interstitials (all in Si or Ge), this method was 0.23 eV off on average, or 20% of the gap (54% at worst), and mostly too high, where guessing mid-gap is 26% off. Any that it didn't find in the gap (2) count as at its edge. That missed our pass mark, since it lacked over a fifth of the levels. It gave no value for 1 more. The tests of the method as it's run here weren't blind: the calculation, and our rules for which values count, were refined after results on those cases had been seen, though nothing was fitted to them."}, "values": {"stable_charges": null, "transition_levels": null}}}, "explaining_quantities": {"about": "These are for the first supercell, and the charges that came out stable, except those whose energy is only an estimate. Each functional relaxes from the last one's structure, and stops once it's predicted to gain under 8 meV more (16 in r²SCAN, after its first step), so distances may be a few hundredths of an Å off its own minimum, or still the last one's. One k-point can split bonds that should be equal, by as much as 6% for a soft centre in a narrow gap, and so a splitting of that size doesn't show a real distortion. A guest's move off its site may be false too. Orbitals are Kohn–Sham ones at the supercell's one k-point, which misses the band edges, and count from that functional's own valence-band top with no correction for the cell's charge, so they aren't transition levels. The nearest atoms needn't all be bonded.", "host_band_edges_on_r²SCAN+rVV10's_structure_with_the_mean_potentials_aligned": {"r²SCAN+rVV10": {"valence_band_top_eV": 0.0, "conduction_band_bottom_eV": 1.02}, "HSE06": {"valence_band_top_eV": -0.15, "conduction_band_bottom_eV": 1.21}}, "r²SCAN+rVV10": {"moments_and_shares": "within VASP's atomic spheres", "by_charge": {"+4": {"is_settled": false, "nearest_atoms_Å": {"Se": [2.29, 2.29, 2.32]}, "largest_move_of_a_host_atom_Å": 1.37, "the_cell's_moment_μB": 0, "highest_filled_orbital": {"eV": -0.27, "percent_on_the_guest": 0}, "lowest_empty_orbital": {"eV": 1.15, "percent_on_the_guest": 3}}, "+2": {"is_settled": false, "nearest_atoms_Å": {"Se": [2.3, 2.31], "Ge": [2.39]}, "largest_move_of_a_host_atom_Å": 1.77, "the_cell's_moment_μB": 0, "highest_filled_orbital": {"eV": -0.06, "percent_on_the_guest": 3}, "lowest_empty_orbital": {"eV": 0.98, "percent_on_the_guest": 1}}, "-2": {"is_settled": false, "nearest_atoms_Å": {"Ge": [2.42, 2.44, 2.47]}, "largest_move_of_a_host_atom_Å": 1.36, "the_cell's_moment_μB": 0, "highest_filled_orbital": {"eV": 0.25, "percent_on_the_guest": 6}, "lowest_empty_orbital": {"eV": 1.4, "percent_on_the_guest": 0}}}}, "HSE06": {"moments_and_shares": "Hirshfeld's and Voronoi's, in our DFT code", "by_charge": {"+4": {"is_settled": false, "nearest_atoms_Å": {"Se": [2.29, 2.3, 2.31]}, "largest_move_of_a_host_atom_Å": 1.36, "the_cell's_moment_μB": 0, "highest_filled_orbital": {"eV": -0.28, "percent_on_the_guest": 0}, "lowest_empty_orbital": {"eV": 1.53, "percent_on_the_guest": 3}}, "+2": {"is_settled": false, "nearest_atoms_Å": {"Se": [2.29, 2.3], "Ge": [2.41]}, "largest_move_of_a_host_atom_Å": 1.78, "the_cell's_moment_μB": 0, "highest_filled_orbital": {"eV": -0.06, "percent_on_the_guest": 3}, "lowest_empty_orbital": {"eV": 1.37, "percent_on_the_guest": 3}}, "0": {"is_settled": false, "nearest_atoms_Å": {"Se": [2.36], "Ge": [2.41, 2.47]}, "largest_move_of_a_host_atom_Å": 1.31, "the_cell's_moment_μB": 0, "highest_filled_orbital": {"eV": 0.17, "percent_on_the_guest": 6}, "lowest_empty_orbital": {"eV": 1.64, "percent_on_the_guest": 4}}, "-2": {"is_settled": false, "nearest_atoms_Å": {"Ge": [2.43, 2.44, 2.47]}, "largest_move_of_a_host_atom_Å": 1.37, "the_cell's_moment_μB": 0, "highest_filled_orbital": {"eV": 0.28, "percent_on_the_guest": 9}, "lowest_empty_orbital": {"eV": 1.78, "percent_on_the_guest": 0}}}}, "DD-RSH-CAM": {"moments_and_shares": "Hirshfeld's and Voronoi's, in our DFT code", "by_charge": {"+4": {"is_settled": false, "nearest_atoms_Å": {"Se": [2.29, 2.3, 2.31]}, "largest_move_of_a_host_atom_Å": 1.36, "the_cell's_moment_μB": 0, "highest_filled_orbital": {"eV": -0.25, "percent_on_the_guest": 0}, "lowest_empty_orbital": {"eV": 1.49, "percent_on_the_guest": 3}}, "+2": {"is_settled": false, "nearest_atoms_Å": {"Se": [2.3, 2.3], "Ge": [2.41]}, "largest_move_of_a_host_atom_Å": 1.76, "the_cell's_moment_μB": 0, "highest_filled_orbital": {"eV": -0.05, "percent_on_the_guest": 4}, "lowest_empty_orbital": {"eV": 1.34, "percent_on_the_guest": 3}}, "0": {"is_settled": false, "nearest_atoms_Å": {"Se": [2.37], "Ge": [2.42, 2.48]}, "largest_move_of_a_host_atom_Å": 1.31, "the_cell's_moment_μB": 0, "highest_filled_orbital": {"eV": 0.18, "percent_on_the_guest": 6}, "lowest_empty_orbital": {"eV": 1.6, "percent_on_the_guest": 4}}, "-2": {"is_settled": false, "nearest_atoms_Å": {"Ge": [2.44, 2.44, 2.48]}, "largest_move_of_a_host_atom_Å": 1.36, "the_cell's_moment_μB": 0, "highest_filled_orbital": {"eV": 0.28, "percent_on_the_guest": 9}, "lowest_empty_orbital": {"eV": 1.72, "percent_on_the_guest": 0}}}}}, "structure": {"host": {"relaxed_in": "r²SCAN+rVV10", "relaxed_by": "our DFT code", "cell": {"a": 10.967, "b": 3.797, "c": 4.549}, "sites": [["Ge", "4c", 0.1245, 0.25, 0.1161], ["Se", "4c", 0.3517, 0.25, 0.9891]], "starting_structure": "a measured one from the Crystallography Open Database"}, "defect_in_r²SCAN+rVV10": {"supercell_vectors_Å": [[0.0, -3.797, -9.098], [0.0, -11.391, 0.0], [-10.967, 0.0, -4.549]], "the_16_nearest_atoms_from_the_guest_by_charge_Å": {"+4, not settled": [["Se", -1.43, 1.76, -0.13], ["Se", -1.39, -1.82, -0.02], ["Se", 1.3, -0.12, 1.88], ["Se", 1.07, -0.02, -2.06], ["Ge", -2.8, -0.01, 1.26], ["Ge", 2.36, -2.06, -1.09], ["Ge", 2.48, 2.06, -1.2], ["Ge", 3.67, 0.0, 0.59], ["Ge", -2.17, -0.26, -3.45], ["Ge", 1.19, 1.83, 3.67], ["Se", 1.01, 3.7, 2.02], ["Ge", -1.43, 3.84, 1.56], ["Ge", -1.33, -3.91, 1.68], ["Se", -1.28, 1.62, 4.12], ["Se", 1.15, -3.89, 2.29], ["Se", 1.11, -3.83, -2.45]], "+2, not settled": [["Se", 1.94, 0.07, -1.19], ["Se", 0.03, -1.9, 1.29], ["Se", 0.0, 1.96, 1.23], ["Ge", -2.32, 0.0, -0.6], ["Ge", 2.54, -1.85, 1.98], ["Ge", 2.53, 2.0, 1.93], ["Ge", -0.51, -3.76, -0.53], ["Se", -3.55, -0.13, 1.48], ["Se", -0.29, -1.84, -3.43], ["Se", -0.34, 1.94, -3.39], ["Ge", -0.51, 3.85, -0.57], ["Ge", -0.54, 0.05, 3.99], ["Ge", 2.18, -1.88, -2.9], ["Se", 2.01, 0.09, 3.57], ["Ge", 2.16, 2.07, -2.92], ["Ge", -3.33, 2.01, -1.8]], "-2, not settled": [["Se", 1.46, 0.11, 1.69], ["Ge", 0.87, -1.92, -1.19], ["Ge", -2.13, -0.03, 1.2], ["Ge", 0.74, 1.88, -1.43], ["Se", -1.56, -2.02, -1.88], ["Se", -1.73, 2.02, -1.83], ["Se", -1.48, -1.91, 2.8], ["Se", -1.5, 1.87, 2.86], ["Se", 0.61, 0.13, -3.7], ["Se", 0.57, 3.75, 0.51], ["Se", 0.63, -3.81, 0.55], ["Ge", -1.88, 0.02, -3.46], ["Ge", 1.03, -1.91, 3.32], ["Ge", 0.97, 1.9, 3.43], ["Ge", 3.69, -0.12, -2.16], ["Ge", -1.82, 3.79, 1.23]]}}}, "notes": {"on all the methods": ["Charges from +4 to −2 were calculated, in a supercell of 48 atoms whose images lie 9.9 Å apart. There, at one mean-value k-point, away from Γ, VASP relaxed 48 defect structures with PBEsol, and then, with r²SCAN+rVV10, the best at each charge that the defect held. A relaxation stops, often at its first step in the second functional, once it is predicted to gain under 4 meV more in the first or 8 meV in the second (16 after its first step), and that gain is counted. One that runs out of steps may have up to 50 meV left. The size correction (after Kumagai and Oba) uses a static permittivity of 17 to 22 by axis.", "At a charge of +4, +1, 0 and −2 at least one starting structure didn't settle, or moved atoms too far out for this cell, and is left out. That near the valence-band top, and at so high a charge, (+4/+2) may not lie in the gap at all, given the error of the correction for the cell's size.", "Only its likeliest places were calculated, so a lower one may have been missed.", "A guest that takes a host atom's site, and leaves that atom between the others, can count as this defect too, but the search often misses such forms. The values aren't compared with those of the two as separate defects, which may cost less.", "Only the nearest neighbours are listed, so longer bonds may be left out.", "Every value leaves out spin–orbit coupling, which in r²SCAN+rVV10 narrows the host's gap by 0.02 eV (2%).", "The host was relaxed with its symmetry kept. On a coarser k-mesh that both codes took, VASP's gap with the supercell's PAW files differs from our DFT code's in HSE06 by −0.004 eV (−0.3%), and in DD-RSH-CAM by +0.037 eV (+2.8%).", "DD-RSH-CAM's share of exact exchange comes from the electronic permittivity in r²SCAN, and wasn't made self-consistent. Fitted to the screening in the random-phase approximation on r²SCAN's bands, its inverse range is 1.23 Å⁻¹.", "The search can miss a lower structure. In the quickest 59 settled defects of a random sample, twelve further random starting structures at each charge that they held lowered the least energy at some Fermi level by over 0.1 eV in 8, in r²SCAN's first supercell, and by up to 1.3 eV (26% of that gap). This record's search had no such random structures.", "These energies are the first supercell's alone, at one k-point. ", "To scale any error here, 0.1 eV is 7.4% of this crystal's gap in HSE06. The tests and other runs of ours that the methods' notes cite mostly used earlier builds of the programs."], "on r²SCAN+rVV10": ["The band edges are HSE06's, by our DFT code, 1.4 eV apart, with the top placed by VASP. Aligned by the mean electrostatic potential, HSE06's valence-band top lies 0.15 eV below r²SCAN+rVV10's, and its conduction-band bottom 0.19 eV above r²SCAN+rVV10's, whose gap is 1.02 eV with the supercell's settings. Unless it is said below, a deep level stays put while those edges move, so its depth changes by that edge's shift.", "The defect's levels aren't settled, since at a charge of +1 and 0 a rearrangement reached the far half of the cell. Started from the same rearrangement, the perfect supercell gains nothing that matters in PBEsol, so the rearrangement is the defect's own, and reaches too far for this cell.", "The study goes on without counting those runs of the defect, so none of the numbers below is settled. As the Fermi level rises through the gap, the defect's charge goes from +4 to +2, then −2. (+4/+2) lies 0.03 eV above the valence-band top and 1.32 eV below the conduction-band bottom. It takes more than one electron at once (negative U), and there the charge +3 lies 0.87 eV higher. (+2/−2) lies 0.74 eV above the valence-band top and 0.61 eV below the conduction-band bottom. It takes more than one electron at once (negative U), and there the charge +1 lies 0.30 eV higher, 0 lies 0.00 eV higher and −1 lies 0.20 eV higher.", "Formation energy, not settled: 2.59 eV with the Fermi level in mid-gap (1.16 eV at the valence-band top and 1.49 eV at the conduction-band bottom), under the conditions of growth that favour the defect most, with a chemical potential, counted from the element at 0 K, of −0.61 eV for Si, in equilibrium with elemental Ge, solid GeSe₂ from the Materials Project and solid SiSe₂ (structure by analogy). These energies put the crystal 12 meV per atom above its competing phases of other formulas, which is within the functional's error, so it is taken as level with them, which narrows the chemical potentials' range or fixes them.", "At a charge of −1 the defect can capture an electron from the conduction-band bottom, which frees 0.81 eV. Its luminescence isn't settled, since its levels aren't, so these numbers are only for information. The atoms then move, by 2.5 amu^½ Å in mass-weighted distance, and give 0.14 eV to phonons, so the emission peaks at 0.67 eV. Of that relaxation, 0.06 eV is the correction for the cell's size, mostly for the ions' polarisation beyond it. The motion and its forces are only those within the cell. They relax too little within the cell for the phonons' energy to be told from noise, but by a classical estimate the band is 0.20 eV wide at half its height at 300 K. As it came, that energy is 25 meV, for a Huang–Rhys factor of 5.7, which is only for information. The two states' parabolas cross 0.79 eV up, which is the classical barrier to capture without light. Any error in HSE06's gap passes into these energies. This capture is at the level (−1/−2), 0.55 eV above the valence-band top and 0.81 eV below the conduction-band bottom. That isn't among the levels above, since the state at a charge of −1 misses being stable by 0.20 eV where it comes nearest. In that state, with one unpaired electron and 42% of the atoms' spin on two Ge, one Se and one Si, it has 1 Se at 2.22 Å and 3 Ge at 2.43 to 2.48 Å, and one Se atom has moved 1.4 Å away from it.", "These further numbers aren't settled. States at a charge of +1 and 0 aren't counted, since a rearrangement reached the far half of the cell. If they are counted, then by r²SCAN+rVV10's own states, at +4, +3, +2, +1, 0, −1 and −2, (+2/0) lies 0.58 eV above the valence-band top, (0/−2) lies 0.45 eV below the conduction-band bottom and the uncounted state at a charge of +1 misses being stable by 0.17 eV. The formation energy in mid-gap is then 2.38 eV, under the conditions of growth that favour the defect most.", "The chemical potentials rest on energies at 0 K in r²SCAN+rVV10, by our DFT code, of the elements, the host and any competing phases, each relaxed within its symmetry and searched for lower magnetic states in small cells. Those phases were picked from lists of known and predicted crystals by earlier calculations and learned potentials' estimates, so one may have been missed. Unmeasured cells that seem to be only the host with a little of the guest weren't counted."], "on HSE06": ["The defect's levels aren't settled, since at a charge of +1 and 0 a rearrangement reached the far half of the cell. Started from the same rearrangement, the perfect supercell gains nothing that matters in PBEsol, so the rearrangement is the defect's own, and reaches too far for this cell. The study goes on without counting those runs of the defect, so none of the numbers below is settled.", "Our DFT code then relaxed the perfect cell and nine of the defect's structures in HSE06, on the same lattice but without dispersion forces. The perfect cell's atoms moved by up to 0.01 Å, which gained 0.01 eV, and the defect's structures were given the same moves beforehand. The valence-band top and the gap of 1.37 eV are HSE06's by our DFT code for the crystal's own cell, whose atoms were relaxed likewise, but on a k-mesh and with its symmetry kept. That widened the gap by 0.01 eV.", "At each structure's end our DFT code searched for a lower electronic state, with the net spin free. The atoms were held in that search, so it can miss a state that is lower only once they have moved. For the states that count it found none more than 0.03 eV lower.", "As the Fermi level rises through the gap, the defect's charge goes from +4 to +2, then 0, then −2. (+4/+2) lies 0.09 eV above the valence-band top and 1.28 eV below the conduction-band bottom. It takes more than one electron at once (negative U), and there the charge +3 lies 0.73 eV higher. (+2/0) lies 0.79 eV above the valence-band top and 0.58 eV below the conduction-band bottom. It takes more than one electron at once (negative U), and there the charge +1 lies 0.33 eV higher. (0/−2) lies 0.84 eV above the valence-band top and 0.53 eV below the conduction-band bottom. It takes more than one electron at once (negative U), and there the charge −1 lies 0.12 eV higher.", "Counting from the valence-band top, the study from r²SCAN+rVV10's energies, in HSE06's gap of 1.36 eV on r²SCAN's structure, has (+4/+2) at 0.03 eV; (+2/−2) at 0.74 eV.", "The defect's own relaxation in HSE06 gained 0.03 eV at +4, 0.03 eV at +3, 0.03 eV at +2, 0.02 eV at +1, 0.02 eV at 0, 0.02 eV at −1 and 0.02 eV at −2.", "At a charge of −2 the defect can capture a hole from the valence-band top, which frees 0.71 eV. Its luminescence isn't settled, since its levels aren't, so these numbers are only for information. The atoms then move, by 2.7 amu^½ Å in mass-weighted distance, and give 0.14 eV to phonons, so the emission peaks at 0.58 eV. Of that relaxation, 0.03 eV is the correction for the cell's size, mostly for the ions' polarisation beyond it. The motion and its forces are only those within the cell. By the forces that set off that motion, the phonons' mean energy is 20 meV, and so the Huang–Rhys factor is 6.8. That makes the band 0.12 eV wide at half its height in the cold, and 0.20 eV at 300 K. The two states' parabolas cross 0.61 eV up, which is the classical barrier to capture without light. Any error in HSE06's gap passes into these energies. This capture is at the level (−1/−2), 0.71 eV above the valence-band top and 0.65 eV below the conduction-band bottom. That isn't among the levels above, since the state at a charge of −1 misses being stable by 0.12 eV where it comes nearest. In that state, with one unpaired electron and 45% of the atoms' spin on two Ge, one Si and one Se, it has 1 Se at 2.22 Å and 3 Ge at 2.45 to 2.48 Å, and one Se atom has moved 1.4 Å away from it.", "These further numbers aren't settled. States at a charge of +1 and 0 aren't counted, since a rearrangement reached the far half of the cell before the hybrid's own relaxation. If they are counted, then by HSE06's own states, at +4, +3, +2, +1, 0, −1 and −2, (+2/0) lies 0.62 eV above the valence-band top, (0/−2) lies 0.36 eV below the conduction-band bottom and the uncounted state at a charge of +1 misses being stable by 0.21 eV."], "on DD-RSH-CAM": ["The defect's levels aren't settled, since at a charge of +1 and 0 a rearrangement reached the far half of the cell. Started from the same rearrangement, the perfect supercell gains nothing that matters in PBEsol, so the rearrangement is the defect's own, and reaches too far for this cell. The study goes on without counting those runs of the defect, so none of the numbers below is settled.", "Our DFT code then relaxed the perfect cell and nine of the defect's structures in DD-RSH-CAM, on the same lattice but without dispersion forces. The perfect cell's atoms moved by up to 0.01 Å, which gained 0.00 eV, and the defect's structures were given the same moves beforehand. The valence-band top and the gap of 1.31 eV are DD-RSH-CAM's by our DFT code for the crystal's own cell, whose atoms were relaxed likewise, but on a k-mesh and with its symmetry kept. That hardly changed the gap. DD-RSH-CAM's share of exact exchange falls from 100% at short range to 8% at long range, which is the inverse of the crystal's electronic permittivity, and is half way between at 0.4 Å.", "At each structure's end our DFT code searched for a lower electronic state, with the net spin free. The atoms were held in that search, so it can miss a state that is lower only once they have moved. For the states that count it found none more than 0.03 eV lower.", "As the Fermi level rises through the gap, the defect's charge goes from +4 to +2, then 0, then −2. (+4/+2) lies 0.13 eV above the valence-band top and 1.18 eV below the conduction-band bottom. It takes more than one electron at once (negative U), and there the charge +3 lies 0.63 eV higher. (+2/0) lies 0.77 eV above the valence-band top and 0.54 eV below the conduction-band bottom. It takes more than one electron at once (negative U), and there the charge +1 lies 0.29 eV higher. (0/−2) lies 0.83 eV above the valence-band top and 0.48 eV below the conduction-band bottom. It takes more than one electron at once (negative U), and there the charge −1 lies 0.10 eV higher.", "Counting from the valence-band top, the study from r²SCAN+rVV10's energies, in HSE06's gap of 1.4 eV, has (+4/+2) at 0.03 eV; (+2/−2) at 0.74 eV. That puts (+4/+2) 1.32 eV and (+2/−2) 0.61 eV below HSE06's conduction-band bottom.", "The defect's own relaxation in DD-RSH-CAM gained 0.03 eV at +4, 0.03 eV at +3, 0.02 eV at +2, 0.02 eV at +1, 0.02 eV at 0, 0.02 eV at −1 and 0.02 eV at −2.", "At a charge of −2 the defect can capture a hole from the valence-band top, which frees 0.72 eV. Its luminescence isn't settled, since its levels aren't, so these numbers are only for information. The atoms then move, by 2.6 amu^½ Å in mass-weighted distance, and give 0.12 eV to phonons, so the emission peaks at 0.60 eV. Of that relaxation, 0.03 eV is the correction for the cell's size, mostly for the ions' polarisation beyond it. The motion and its forces are only those within the cell. By the forces that set off that motion, the phonons' mean energy is 20 meV, and so the Huang–Rhys factor is 6.3. That makes the band 0.12 eV wide at half its height in the cold, and 0.19 eV at 300 K. The two states' parabolas cross 0.73 eV up, which is the classical barrier to capture without light. Any error in DD-RSH-CAM's gap passes into these energies. This capture is at the level (−1/−2), 0.72 eV above the valence-band top and 0.58 eV below the conduction-band bottom. That isn't among the levels above, since the state at a charge of −1 misses being stable by 0.10 eV where it comes nearest. In that state, with one unpaired electron and 42% of the atoms' spin on two Ge, one Si and one Se, it has 1 Se at 2.23 Å and 3 Ge at 2.46 to 2.49 Å, and one Se atom has moved 1.4 Å away from it.", "These further numbers aren't settled. States at a charge of +1 and 0 aren't counted, since a rearrangement reached the far half of the cell before the hybrid's own relaxation. If they are counted, then by DD-RSH-CAM's own states, at +4, +3, +2, +1, 0, −1 and −2, (+2/0) lies 0.59 eV above the valence-band top, (0/−2) lies 0.30 eV below the conduction-band bottom and the uncounted state at a charge of +1 misses being stable by 0.22 eV."]}, "run_times": ["HSE06 single point, with a search for lower states, in our DFT code, 2 runs (48 to 49 atoms): 141 to 184 s each on 8 vCPUs (AMD EPYC).", "HSE06 relaxation, with a search for lower states, in our DFT code, 10 runs (48 to 49 atoms): 84 to 1,209 s each on 8 vCPUs (AMD EPYC, Intel Xeon).", "HSE06 band edges of the host in our DFT code (8 atoms): 8 s on 16 vCPUs (AMD EPYC).", "HSE06 relaxation of the host's own cell in our DFT code (8 atoms): 38 s on 8 vCPUs (Intel Xeon).", "HSE06 band edges of the host in our DFT code (8 atoms): 20 s on 8 vCPUs (AMD EPYC).", "DD-RSH-CAM single point, with a search for lower states, in our DFT code, 2 runs (48 to 49 atoms): 209 to 214 s each on 8 vCPUs (AMD EPYC).", "DD-RSH-CAM relaxation, with a search for lower states, in our DFT code, 10 runs (48 to 49 atoms): 121 to 2,321 s each on 8 vCPUs (AMD EPYC, Intel Xeon).", "DD-RSH-CAM band edges of the host in our DFT code (8 atoms): 10 s on 16 vCPUs (AMD EPYC).", "DD-RSH-CAM relaxation of the host's own cell in our DFT code (8 atoms): 96 s on 8 vCPUs (Intel Xeon).", "DD-RSH-CAM band edges of the host in our DFT code (8 atoms): 53 s on 8 vCPUs (Intel Xeon)."]}